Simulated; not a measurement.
{"formula": "Sc6Si2BiSe3", "space_group": "C2/m", "property": "orbital make-up of the electronic states", "method": {"name": "r²SCAN, with Löwdin's projections of the states", "program": "our DFT code", "known_error": "In our tests on 61 crystals, our DFT code and VASP agreed within 0.05 eV on a centre and 1 point on a share nine times in ten, but another choice of orbitals often changes a share by 10 to 60% of itself, and typically moves a centre by 0.1 eV, or by 0.3 for an early metal's d and 0.7 for a metal's p."}, "notes": ["Our DFT code projects the states on free atoms' orbitals, made orthogonal by Löwdin's method, and our own script averages over energy, so counts and shares are approximate.", "A shell's centre is the mean energy of the middle 80% of its filled states, over all its element's atoms, and its marks are the means around their 10% and 90% points. Its count includes its share of the bonds, so a formally empty shell has one too.", "Energies are from the Fermi level, and states are counted down to −17 eV. A shell may have gaps between its marks, so its centre is a mean and needn't be a level. Weight in a distant band can pull a mark far out, and the centre too.", "Densities of states are of both spins, and are converged to about 5%, except beside narrow peaks and in dips. Those at the Fermi level are averaged over about 0.1 eV, so beside a steep edge they take in its tail.", "The rest of the states lies in shells that aren't named, such as most elements' outer s, or in no orbital, as between the atoms. Most metals' empty p shells aren't projected on, so their neighbours' counts and shares take in part of that weight.", "The d shell of Sc is wide enough to take in part of the neighbours' states, so its weight in the filled states and at the Fermi level can be too high.", "These states are calculated without spin–orbit coupling, which would split Bi 6p and Se 4p."], "values": {"filled_shells": {"Sc 3d": {"electrons_per_atom": 1.8, "centre_eV": -2.63, "lower_mark_eV": -7.0, "upper_mark_eV": -0.7}, "Si 3p": {"electrons_per_atom": 3.4, "centre_eV": -1.97, "lower_mark_eV": -3.9, "upper_mark_eV": -1.0}, "Bi 6s": {"electrons_per_atom": 1.6, "centre_eV": -11.43, "lower_mark_eV": -11.7, "upper_mark_eV": -10.1}, "Bi 6p": {"electrons_per_atom": 3.9, "centre_eV": -2.71, "lower_mark_eV": -4.9, "upper_mark_eV": -1.3}, "Se 4p": {"electrons_per_atom": 4.8, "centre_eV": -4.51, "lower_mark_eV": -5.7, "upper_mark_eV": -3.0}}, "states_at_the_fermi_level_per_eV_per_atom": 0.24, "mean_states_per_eV_per_atom_in_ranges_from_the_fermi_level": {"−1.5 to 0 eV": 0.34, "−0.3 to 0 eV": 0.19, "0 to 0.3 eV": 0.33, "0 to 1.5 eV": 0.65}, "shares_at_the_fermi_level_percent": {"Sc 3d": 80, "Si 3p": 6, "Se 4p": 5, "Bi 6p": 4, "the rest": 6}, "states_at_the_fermi_level_per_eV_per_atom_of_its_element": {"Sc 3d": 0.38, "Si 3p": 0.081, "Bi 6s": 0.001, "Bi 6p": 0.11, "Se 4p": 0.044}}, "structure": {"cell": {"a": 17.214, "b": 3.925, "c": 7.947, "beta": 103.54}, "sites": [["Sc", "4i", 0.1718, 0, 0.5763], ["Sc", "4i", 0.1738, 0, 0.1057], ["Sc", "4i", 0.492, 0, 0.732], ["Si", "4i", 0.3322, 0, 0.6632], ["Bi", "2a", 0, 0, 0], ["Se", "2c", 0, 0, 0.5], ["Se", "4i", 0.3359, 0, 0.166]], "relaxed_in": "r²SCAN", "starting_structure": "a calculated one from the Alexandria database"}, "ground_state": {"method": "r²SCAN", "program": "our DFT code", "energy_above_hull_meV_per_atom": 57, "magnetic_order": "none"}, "notes_on_the_results": {"notes": ["Within 1.5 eV of the Fermi level the density of states, per eV and atom and averaged over about 0.1 eV, is highest (1.35) at the upper end of that range. Within 1.5 eV of the Fermi level it is lowest (0.15) at −0.45 eV."]}, "run_times": {"this_property": ["Our DFT code, r²SCAN single point with density of states (12 atoms, 405 k-points, 2,601-point k-mesh for the density of states): 86 s on 16 vCPUs (AMD EPYC)."]}}